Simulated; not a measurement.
{"formula": "BSb", "space_group": "F-43m", "property": "relaxed structure and ground state", "method": {"name": "PBE", "program": "VASP 6.6.1", "in_general": "The crystal is relaxed with density functional theory in VASP, a plane-wave PAW code, using PBE, a GGA functional, with spin. DFT starts from a learned potential's guess (PET-MAD or PET-OMat) where that lies near the starting structure, and from the starting structure too where the guess goes far. A few collinear magnetic orders are tried wherever a moment survives, and the relaxation keeps the starting symmetry unless such an order lowers it. All this is at 0 K, for perfectly ordered crystals, without zero-point energy, spin–orbit coupling, a Hubbard U or long-range dispersion forces. VASP gives the energies, forces and stresses, and our own optimiser moves the atoms and the cell, with the stress corrected for the finite cutoff."}, "structure": {"cell": {"a": 5.272}, "sites": [["B", "4a", 0, 0, 0], ["Sb", "4c", 0.25, 0.25, 0.25]], "relaxed_in": "PBE", "starting_structure": "a calculated one from the Materials Project", "before_relaxation": {"space_group": "F-43m", "cell": {"a": 5.282}, "sites": [["B", "4a", 0, 0, 0], ["Sb", "4c", 0.25, 0.25, 0.25]]}}, "values": {"volume_Å3_per_atom": 18.31, "density_g_per_cm3": 6.01, "formation_energy_eV_per_atom": 0.37, "band_gap_eV": 0.76, "least_direct_gap_eV": 2.47, "magnetic_order": "none"}, "notes_on_the_results": {"notes": ["Relaxed BSb: space group F-43m, 2 atoms in the primitive cell, 18.31 Å³ per atom, 6.01 g/cm³", "Neighbours: B has 4 Sb at 2.28 Å. Sb has 4 B at 2.28 Å [SbB₄ tetrahedron]. The shortest Sb–Sb distance is 3.73 Å.", "Formation energy: 0.370 eV per atom, from α-rhombohedral B (space group R-3m) and rhombohedral Sb (space group R-3m).", "Magnetism: no moments survive from a start with parallel spins.", "Band gap (PBE): 0.76 eV, indirect, from Γ to a point near k = (0.9, 0, 0). The least direct gap is 2.47 eV, at Γ. Here k is in the reciprocal axes of the conventional cell."]}, "run_times": {"this_calculation": ["The learned potential PET-MAD, first guess at the structure, which DFT may not use (2 atoms): 13 s on 4 vCPUs (AMD EPYC).", "VASP, PBE single point, 2 runs (2 atoms): 7 s (8×8×8 k-mesh) and 11 s (5×5×5 k-mesh, spin-polarised, light settings) on 16 vCPUs (AMD EPYC).", "The learned potential PET-OMat, finite-difference Hessian to precondition DFT's relaxation (2 atoms): 10 s on 4 vCPUs (AMD EPYC).", "VASP, PBE relaxation (2 atoms, 7×7×7 k-mesh, 2 steps): 13 s on 16 vCPUs (AMD EPYC).", "VASP, PBE single point with band energies (2 atoms, 8×8×8 k-mesh, bands at 116 k-points): 14 s on 16 vCPUs (Intel Xeon).", "Together these used 14 vCPU-minutes."]}}